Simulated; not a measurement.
{"material": "amorphous AlGaO₃ on monolayer WS₂", "family": "amorphous insulators on monolayer channels", "design": {"channel": "WS2", "host": "Al", "guest": "Ga", "share": 0.5, "nitrogen": 0}, "what": "one cell of amorphous AlGaO₃", "formula": "Al25Ga25O75", "method": "Quenched from the melt with the learned potential PET-MAD, which also gave the vibrations, and relaxed with its cell in r²SCAN (our DFT code). The gap with vibrations is from one snapshot, so its difference from the gap at rest is noisy. A gap is at Γ. It passes over one filled level for every 20 anions, and up to as many empty ones that are spread over fewer than ten atoms. The optical permittivity is from r²SCAN in VASP.", "check_against_measurements": {"summary": "This method failed its check, against 20 barriers for holes by photoemission on MoS₂ and WS₂ of one or more layers. A change of insulator was 1.31 eV off (root mean square), where 0.5 was allowed and predicting no change gives 1.28. The values were 1.0 eV off, and the worst, one each of TiO₂ and ZnO, 2.5 eV. Three changes of channel on silica were 0.95 eV off, against 0.57. Six conduction edges by internal photoemission were from 0.4 eV too low to 1.4 eV too high. These figures are from before hydrogen was tethered to the anions in the melt. The channel's gap, which the barrier for electrons subtracts, is unchecked, as are the density, the permittivity and the bonds.", "properties": {}}, "caveats": ["By our own rule, a cell is partly crystallised if its cations' strongest Bragg peak is over half a perfect crystal's. Glassy ones have 0.15 to 0.4 of it, and some lie between.", "The hybrid's gaps of these glasses can miss those of real films by about 2 eV either way. Silica's is 9.9 eV against a measured 8.9 (Afanas'ev and Stesmans, 2000)."], "quench_ps": 15.0, "partly_crystallised": false, "density_g_cm3": 3.989, "optical_permittivity_zz": 2.948, "gap_ev": {"r2scan": 3.055, "hse06": 4.183, "dielectric_dependent_pbe0": 5.824, "dielectric_dependent_pbe0_with_vibrations": 5.616}, "cations": {"Al": {"anions_around": 4.56, "median_bond_angstrom": 1.802}, "Ga": {"anions_around": 4.48, "median_bond_angstrom": 1.89}}, "largest_force_left_ev_angstrom": 0.046, "structure_from_learned_potential": {"lattice_angstrom": [[11.483, 0.0, 0.0], [0.0, 11.483, 0.0], [0.0, 0.0, 11.483]], "sites_fractional": [["O", 0.6265, 0.1013, 0.8605], ["O", 0.8558, 0.3424, 0.5686], ["O", 0.0911, 0.4637, 0.4514], ["O", 0.275, 0.6126, 0.5908], ["Al", 0.4224, 0.5967, 0.6433], ["Ga", 0.2329, 0.0285, 0.22], ["Al", 0.3808, 0.9576, 0.412], ["Al", 0.9461, 0.4021, 0.2263], ["O", 0.4729, 0.7088, 0.1907], ["O", 0.7202, 0.172, 0.6089], ["Ga", 0.777, 0.661, 0.9035], ["Ga", 0.9686, 0.4652, 0.5677], ["Ga", 0.8952, 0.2, 0.1119], ["O", 0.6814, 0.7138, 0.5209], ["O", 0.0106, 0.5635, 0.6899], ["O", 0.005, 0.1315, 0.642], ["O", 0.9059, 0.6102, 0.5071], ["Al", 0.3713, 0.5858, 0.1815], ["Al", 0.1543, 0.864, 0.3903], ["Al", 0.3373, 0.96, 0.9832], ["O", 0.629, 0.3192, 0.7685], ["Ga", 0.423, 0.3342, 0.6219], ["Al", 0.6509, 0.2494, 0.9226], ["Al", 0.8074, 0.0568, 0.9205], ["O", 0.3866, 0.0182, 0.8542], ["Al", 0.6195, 0.5916, 0.4511], ["Ga", 0.8724, 0.1756, 0.5661], ["Al", 0.2874, 0.1864, 0.4031], ["O", 0.4676, 0.5959, 0.4768], ["O", 0.6965, 0.6132, 0.3159], ["O", 0.3153, 0.3233, 0.4983], ["O", 0.5207, 0.7141, 0.6694], ["O", 0.8587, 0.8102, 0.8816], ["Al", 0.8053, 0.8674, 0.7367], ["O", 0.514, 0.9006, 0.4475], ["Ga", 0.0352, 0.2517, 0.7506], ["O", 0.1388, 0.2067, 0.4622], ["O", 0.5503, 0.3015, 0.532], ["Al", 0.2122, 0.687, 0.7174], ["Ga", 0.3154, 0.5286, 0.9118], ["O", 0.0602, 0.194, 0.0938], ["O", 0.8191, 0.019, 0.7751], ["O", 0.4694, 0.4646, 0.6977], ["Al", 0.1655, 0.3471, 0.5167], ["Al", 0.9103, 0.919, 0.4664], ["Ga", 0.1086, 0.5554, 0.3155], ["Ga", 0.9462, 0.7075, 0.6347], ["O", 0.356, 0.6313, 0.7951], ["Ga", 0.2597, 0.2878, 0.8773], ["O", 0.0808, 0.7739, 0.0725], ["O", 0.1434, 0.652, 0.8623], ["O", 0.0922, 0.7767, 0.6686], ["O", 0.314, 0.8116, 0.9598], ["O", 0.7124, 0.652, 0.0481], ["O", 0.5352, 0.2329, 0.0197], ["O", 0.8764, 0.0698, 0.4412], ["O", 0.2791, 0.6017, 0.0547], ["O", 0.1074, 0.9318, 0.255], ["Ga", 0.6564, 0.0641, 0.708], ["O", 0.6923, 0.4019, 0.9491], ["Ga", 0.4492, 0.3505, 0.0674], ["Al", 0.1754, 0.2833, 0.1501], ["Ga", 0.4213, 0.7848, 0.8202], ["O", 0.6613, 0.1471, 0.3796], ["O", 0.8851, 0.2698, 0.282], ["O", 0.2364, 0.0242, 0.4151], ["O", 0.2225, 0.0399, 0.6534], ["Al", 0.581, 0.4522, 0.8403], ["O", 0.8882, 0.8178, 0.3502], ["O", 0.719, 0.9681, 0.01], ["O", 0.4441, 0.4557, 0.1809], ["O", 0.6739, 0.5059, 0.5729], ["O", 0.1039, 0.9315, 0.8807], ["O", 0.6657, 0.9083, 0.6722], ["Ga", 0.1619, 0.9109, 0.7351], ["O", 0.953, 0.357, 0.84], ["O", 0.4224, 0.1168, 0.4211], ["O", 0.2918, 0.8151, 0.4384], ["Ga", 0.6411, 0.6876, 0.1771], ["Al", 0.7984, 0.1479, 0.3279], ["O", 0.0606, 0.9352, 0.4905], ["O", 0.8962, 0.3687, 0.0882], ["Al", 0.6741, 0.6361, 0.6674], ["O", 0.9413, 0.5495, 0.2762], ["O", 0.349, 0.2489, 0.7441], ["O", 0.9438, 0.0276, 0.9915], ["O", 0.0917, 0.7249, 0.3254], ["Ga", 0.3234, 0.6597, 0.4395], ["Al", 0.7664, 0.9328, 0.1496], ["Al", 0.0129, 0.812, 0.2161], ["O", 0.8018, 0.7022, 0.721], ["Ga", 0.9706, 0.8616, 0.9805], ["Al", 0.8461, 0.4051, 0.9499], ["Al", 0.1966, 0.7204, 0.9918], ["Al", 0.4872, 0.8693, 0.1877], ["O", 0.105, 0.405, 0.2179], ["O", 0.8172, 0.0731, 0.196], ["O", 0.6533, 0.5828, 0.8118], ["Ga", 0.5802, 0.8304, 0.5646], ["Al", 0.1228, 0.0714, 0.5351], ["O", 0.1935, 0.4353, 0.8617], ["O", 0.2982, 0.8232, 0.7215], ["Ga", 0.6862, 0.3444, 0.6159], ["O", 0.8824, 0.8596, 0.6016], ["O", 0.2739, 0.5855, 0.3058], ["O", 0.9001, 0.5512, 0.9223], ["O", 0.6424, 0.8556, 0.2062], ["O", 0.0936, 0.3578, 0.6476], ["Al", 0.5572, 0.1529, 0.4857], ["Ga", 0.5726, 0.9702, 0.9424], ["O", 0.2283, 0.0332, 0.0583], ["O", 0.5588, 0.8296, 0.8742], ["O", 0.4503, 0.4453, 0.9291], ["Ga", 0.8519, 0.6582, 0.3651], ["O", 0.2854, 0.3018, 0.038], ["O", 0.4689, 0.9588, 0.0638], ["Ga", 0.0388, 0.5127, 0.8394], ["Ga", 0.0957, 0.0793, 0.9724], ["Ga", 0.3696, 0.0882, 0.7158], ["O", 0.8893, 0.8441, 0.1299], ["O", 0.3684, 0.9384, 0.2566], ["O", 0.2511, 0.1904, 0.251], ["O", 0.1394, 0.1824, 0.8541], ["O", 0.5073, 0.0863, 0.6306], ["O", 0.7999, 0.203, 0.9693]]}, "structure_after_r2scan": {"lattice_angstrom": [[11.354, -0.144, 0.019], [-0.144, 11.41, 0.057], [0.019, 0.057, 11.627]], "sites_fractional": [["O", 0.6264, 0.0995, 0.8607], ["O", 0.8573, 0.3419, 0.5687], ["O", 0.0932, 0.4638, 0.4494], ["O", 0.2711, 0.6143, 0.5922], ["Al", 0.4181, 0.5957, 0.6459], ["Ga", 0.2397, 0.0323, 0.2172], ["Al", 0.3868, 0.9623, 0.4122], ["Al", 0.9473, 0.4048, 0.2207], ["O", 0.4713, 0.7079, 0.1909], ["O", 0.7168, 0.1673, 0.6035], ["Ga", 0.7738, 0.6574, 0.9084], ["Ga", 0.9732, 0.4669, 0.5671], ["Ga", 0.8964, 0.2012, 0.1103], ["O", 0.681, 0.7165, 0.5229], ["O", 0.0149, 0.5649, 0.6882], ["O", 0.0039, 0.1308, 0.6381], ["O", 0.9093, 0.6111, 0.5059], ["Al", 0.369, 0.5829, 0.181], ["Al", 0.1584, 0.8671, 0.3894], ["Al", 0.3345, 0.9572, 0.9819], ["O", 0.6307, 0.3175, 0.7672], ["Ga", 0.4246, 0.3337, 0.6218], ["Al", 0.6476, 0.2467, 0.9235], ["Al", 0.8075, 0.0587, 0.9194], ["O", 0.385, 0.0167, 0.8543], ["Al", 0.6196, 0.5915, 0.456], ["Ga", 0.8715, 0.174, 0.5617], ["Al", 0.2907, 0.1879, 0.4028], ["O", 0.466, 0.5943, 0.481], ["O", 0.6945, 0.6128, 0.3203], ["O", 0.318, 0.3249, 0.4984], ["O", 0.5194, 0.7137, 0.6706], ["O", 0.8543, 0.8093, 0.884], ["Al", 0.8064, 0.8684, 0.7373], ["O", 0.5218, 0.9112, 0.4521], ["Ga", 0.0348, 0.2501, 0.7473], ["O", 0.1398, 0.2055, 0.4604], ["O", 0.5535, 0.3043, 0.534], ["Al", 0.2055, 0.685, 0.7181], ["Ga", 0.3145, 0.5263, 0.9143], ["O", 0.0622, 0.194, 0.0946], ["O", 0.8208, 0.0211, 0.7764], ["O", 0.4692, 0.4645, 0.6995], ["Al", 0.1666, 0.3467, 0.5142], ["Al", 0.9084, 0.9185, 0.4638], ["Ga", 0.1092, 0.5566, 0.3145], ["Ga", 0.9443, 0.7095, 0.6321], ["O", 0.3515, 0.6279, 0.795], ["Ga", 0.2603, 0.2888, 0.8763], ["O", 0.0789, 0.7708, 0.0741], ["O", 0.1379, 0.6512, 0.8638], ["O", 0.0892, 0.7801, 0.6715], ["O", 0.3109, 0.8081, 0.9595], ["O", 0.7133, 0.6505, 0.0543], ["O", 0.534, 0.2275, 0.0234], ["O", 0.8748, 0.0698, 0.4373], ["O", 0.276, 0.5971, 0.0551], ["O", 0.1128, 0.9333, 0.2541], ["Ga", 0.6543, 0.0632, 0.7095], ["O", 0.6884, 0.4001, 0.9474], ["Ga", 0.4501, 0.3473, 0.0667], ["Al", 0.1773, 0.2859, 0.1508], ["Ga", 0.4184, 0.7819, 0.8219], ["O", 0.6631, 0.1603, 0.3768], ["O", 0.8887, 0.2724, 0.2794], ["O", 0.2404, 0.0241, 0.4173], ["O", 0.2204, 0.0402, 0.6544], ["Al", 0.5788, 0.4496, 0.8369], ["O", 0.8881, 0.8172, 0.3492], ["O", 0.7186, 0.969, 0.0108], ["O", 0.4418, 0.4537, 0.1772], ["O", 0.6763, 0.5082, 0.577], ["O", 0.1035, 0.9315, 0.8842], ["O", 0.6632, 0.9066, 0.6782], ["Ga", 0.1615, 0.9114, 0.7399], ["O", 0.95, 0.354, 0.8345], ["O", 0.4274, 0.1224, 0.4212], ["O", 0.296, 0.8156, 0.4377], ["Ga", 0.6412, 0.6866, 0.1813], ["Al", 0.8, 0.1505, 0.3251], ["O", 0.0601, 0.934, 0.4863], ["O", 0.8993, 0.3699, 0.0838], ["Al", 0.673, 0.6382, 0.6697], ["O", 0.9405, 0.5494, 0.2754], ["O", 0.3494, 0.2488, 0.7451], ["O", 0.9427, 0.0292, 0.9909], ["O", 0.0938, 0.7259, 0.3243], ["Ga", 0.3231, 0.659, 0.4412], ["Al", 0.7675, 0.9343, 0.1482], ["Al", 0.0154, 0.813, 0.2155], ["O", 0.8043, 0.7031, 0.72], ["Ga", 0.9691, 0.8611, 0.9818], ["Al", 0.8438, 0.3975, 0.9465], ["Al", 0.1919, 0.7147, 0.9929], ["Al", 0.4869, 0.8689, 0.1865], ["O", 0.1075, 0.4088, 0.2147], ["O", 0.816, 0.0756, 0.1948], ["O", 0.6508, 0.5848, 0.814], ["Ga", 0.58, 0.8315, 0.5664], ["Al", 0.1232, 0.0696, 0.5351], ["O", 0.191, 0.4336, 0.8606], ["O", 0.2964, 0.8228, 0.7248], ["Ga", 0.6899, 0.3457, 0.6172], ["O", 0.8802, 0.8643, 0.6004], ["O", 0.276, 0.5852, 0.3068], ["O", 0.8956, 0.547, 0.9182], ["O", 0.6429, 0.8558, 0.2071], ["O", 0.0957, 0.3574, 0.6444], ["Al", 0.5636, 0.1558, 0.4876], ["Ga", 0.5722, 0.9657, 0.9428], ["O", 0.23, 0.0336, 0.0579], ["O", 0.5575, 0.8236, 0.8783], ["O", 0.448, 0.4398, 0.9268], ["Ga", 0.8538, 0.6564, 0.3651], ["O", 0.2844, 0.3003, 0.036], ["O", 0.4667, 0.955, 0.0624], ["Ga", 0.0353, 0.5111, 0.8374], ["Ga", 0.0969, 0.0811, 0.974], ["Ga", 0.3684, 0.0881, 0.7175], ["O", 0.8908, 0.8475, 0.1313], ["O", 0.3742, 0.943, 0.2585], ["O", 0.2547, 0.1942, 0.2513], ["O", 0.1369, 0.1824, 0.8529], ["O", 0.5051, 0.0865, 0.6321], ["O", 0.8001, 0.2061, 0.9673]]}, "run_times": ["r²SCAN and HSE06 on the channel in our DFT code, 2 runs (3 to 12 atoms): 22 to 28 s each on 16 vCPUs (AMD EPYC, Intel Xeon).", "melt, quench and vibrations of the glass with PET-MAD, 6 runs (125 atoms): 2,563 to 3,198 s each on 4 vCPUs (AMD EPYC).", "r²SCAN relaxation of the glass in our DFT code, 6 runs (125 atoms): 83 to 258 s each on 16 vCPUs (AMD EPYC).", "levels of the glass in our DFT code, once with HSE06 and twice with dielectric-dependent PBE0, 6 runs (125 atoms): 264 to 330 s each on 16 vCPUs (AMD EPYC).", "melt and quench of the film with PET-MAD, 16 runs (147 atoms): 2,239 to 4,071 s each on 4 vCPUs (AMD EPYC).", "relaxation of the sheet on the film with PET-MAD and D3, 16 runs (183 atoms): 421 to 1,337 s each on 4 vCPUs (AMD EPYC).", "r²SCAN+rVV10 relaxation of the stack in our DFT code, 16 runs (183 atoms): 69 to 133 s each on 16 vCPUs (AMD EPYC, Intel Xeon)."]}